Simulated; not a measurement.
{"material": "amorphous In₅₄Sn₃₀Zn₁₆ oxide", "nominal_atomic_percent": {"In": 21.01, "O": 61.09, "Sn": 11.67, "Zn": 6.23}, "how_its_cells_were_made": "The learned potential PET-MAD-S 1.6 cooled 6 melts of about 102 atoms (starting temperature 3500 to 3800 K) at 76 to 84 K/ps, with its pressure corrected to DFT's, to 45% of their starting temperature, and then to 300 K in a few ps. VASP, in r²SCAN+rVV10 without spin, then relaxed each glass's atoms and volume at 0 K. Springs kept the hot anions from pairing. So fast a quench leaves more disorder than a real glass has, and the composition may really crystallise or unmix.", "cell": "Number 5 of 6. One cell's values scatter about the glass's.", "atoms_in_the_cell": {"In": 22, "O": 63, "Sn": 12, "Zn": 6}, "structure": {"method": "A learned potential's quench, last relaxed in r²SCAN+rVV10 by our DFT code.", "cubic_cell_side_angstrom": 11.061, "positions_angstrom": {"In": [[7.87, 3.49, 4.98], [9.8, 9.04, 5.52], [6.42, 9.14, 6.66], [5.24, 1.43, 9.02], [0.12, 0.28, 7.84], [2.84, 9.5, 8.21], [10.64, 2.44, 10.02], [1.19, 4.75, 4.95], [0.23, 4.09, 1.78], [5.4, 1.31, 5.71], [8.06, 0.35, 10.38], [10.28, 8.9, 9.43], [2.87, 9.4, 1.49], [7.8, 3.54, 1.23], [5.16, 9.28, 10.31], [4.94, 6.61, 8.19], [2.19, 10.21, 5.01], [2.49, 1.04, 10.79], [8.71, 6.29, 3.18], [10.91, 1.56, 4.7], [10.95, 0.33, 1.68], [5.08, 4.39, 3.52]], "O": [[3.61, 0.42, 1.58], [7.36, 9.93, 2.37], [9.16, 10.7, 8.71], [10.46, 11.03, 5.93], [6.01, 4.58, 0.78], [7.52, 4.57, 3.22], [8.3, 4.44, 6.85], [0.92, 9.82, 8.93], [9.75, 8.18, 7.46], [2.82, 8.59, 6.27], [5.63, 4.62, 8.73], [0.47, 8.97, 4.37], [4.31, 6.0, 6.28], [3.88, 10.95, 9.54], [9.79, 8.0, 2.49], [4.87, 8.72, 8.21], [1.05, 3.19, 3.42], [9.45, 4.8, 0.91], [3.23, 3.87, 4.66], [10.83, 5.61, 3.29], [10.84, 5.56, 6.5], [5.71, 7.01, 10.33], [7.35, 7.13, 1.76], [9.83, 2.0, 7.9], [6.07, 0.66, 11.05], [7.17, 1.93, 2.44], [8.92, 2.13, 0.07], [10.78, 4.23, 9.05], [5.8, 3.41, 5.22], [9.92, 3.32, 5.06], [7.67, 1.46, 5.44], [0.51, 7.13, 9.61], [3.52, 0.95, 4.93], [3.67, 5.75, 0.79], [4.29, 2.38, 7.33], [7.92, 9.86, 5.25], [9.22, 7.57, 10.71], [6.13, 0.08, 7.28], [7.21, 2.06, 8.83], [8.58, 5.69, 9.05], [7.26, 9.3, 10.47], [7.07, 7.32, 7.59], [3.11, 8.5, 10.38], [1.32, 1.66, 9.11], [0.64, 2.19, 0.8], [5.73, 0.23, 3.73], [4.94, 8.71, 1.4], [3.26, 9.04, 3.56], [2.07, 6.51, 4.26], [1.35, 0.59, 3.51], [1.38, 10.54, 0.6], [9.59, 10.29, 0.45], [2.08, 0.07, 6.93], [8.8, 7.08, 5.1], [1.09, 2.97, 6.31], [3.98, 2.61, 10.4], [4.34, 2.77, 2.42], [3.24, 5.7, 9.25], [5.5, 8.43, 4.97], [9.64, 0.78, 3.21], [0.93, 5.22, 0.25], [1.6, 7.7, 1.44], [4.88, 6.38, 3.25]], "Sn": [[7.81, 0.23, 3.79], [2.78, 2.12, 3.55], [4.48, 4.51, 10.4], [2.18, 6.74, 10.7], [10.25, 5.77, 10.29], [8.43, 8.77, 1.15], [5.44, 1.12, 1.84], [3.76, 7.43, 4.89], [10.39, 3.72, 7.09], [0.63, 7.45, 3.12], [5.44, 6.7, 1.29], [8.9, 6.43, 7.0]], "Zn": [[5.54, 9.3, 3.25], [2.42, 1.95, 7.35], [7.5, 7.33, 9.62], [7.44, 3.98, 8.59], [4.33, 4.1, 6.44], [8.12, 0.88, 7.38]]}}, "density": {"method": "The volume that VASP's r²SCAN+rVV10 gave after the learned potential's quench.", "known_error": "It was 4% from the measured density (root mean square) in 45 oxide glasses and dense films.", "g_per_cm3": 6.57}, "thermal_conductivity": {"method": "Calculated by the harmonic theory of Allen and Feldman, in r²SCAN+rVV10 without spin, by our plane-wave PAW DFT code. That relaxed the cell's atoms again at its volume, to 0.003 eV/Å, and found its force constants by perturbation theory, at 500 eV and Γ. They were interpolated to 4×4×4 wavevectors, with the long-ranged forces of the Born charges. A mode's diffusivity sums its couplings to the others by the heat flux, and we gave that sum's delta function a Gaussian's standard deviation of 0.97 meV, which is four spacings of the lower half of the modes. The modes have Bose–Einstein statistics, and the structure is frozen at every temperature. Anharmonicity, the long free paths of sound waves, any electrons' heat and a film's interfaces are left out.", "known_error": "It usually reads low, and it failed its check on films. For about 55 bulk oxide glasses at room temperature, it gave a median 0.8 of the measured value, and 0.65 to 1.1 for eight in ten. About a quarter of those were measured as diffusivities, which we multiplied by our own heat capacities. For 19 oxide and nitride films the median was 0.8 too, but that range was 0.5 to 1.6, and it predicted the changes between one laboratory's films no better than assuming none. In–Zn and In–Ga–Zn oxides read 0.45 to 0.75, and no oxide of Hf or Zr could be checked. Other temperatures are nearly unchecked, and the cold values can be much lower still, as Si₃N₄'s was at 100 K.", "at_300_k_w_per_m_k": 0.785, "along_x_y_and_z_at_300_k_w_per_m_k": [0.8, 0.805, 0.749], "by_temperature_w_per_m_k": {"100 K": 0.441, "150 K": 0.578, "200 K": 0.674, "250 K": 0.739, "300 K": 0.785, "400 K": 0.84, "500 K": 0.869, "600 K": 0.887}}, "dielectric_response": {"method": "Perturbation theory in r²SCAN+rVV10 by our DFT code, on a shifted 2×2×2 mesh, with the ions' part from the harmonic modes at Γ. One soft mode can dominate that part in a cell.", "known_error": "These weren't themselves checked against measurements. In 356 oxide cells both constants were a median 2% above those of a method in VASP, whose static constant erred by about 25% against measured oxides. That one was 1.6 to 1.8 times too high for five of nine films with much La or Zr, and only 0.4 to 0.6 of the four highest measured constants, those of Nb₂O₅, SrTa₂O₆, LaLuO₃ and a bismuth borate.", "electronic_dielectric_constant": 4.37, "static_dielectric_constant": 15.3, "mean_born_charges_e": {"In": 3.28, "O": -2.11, "Sn": 3.99, "Zn": 2.2}}, "run_times": ["r²SCAN+rVV10 relaxation, perturbation theory with a field and Allen–Feldman sums in our DFT code (103 atoms): 766 s on 16 vCPUs (AMD EPYC)."]}